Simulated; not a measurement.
{"formula": "BiAsSe3", "space_group": "P2_1/m", "property": "effective masses", "method": {"name": "r²SCAN+rVV10 without spin–orbit coupling or phonons, as the bare bands' conductivity masses, averaged over each edge's carriers at 300 K", "program": "The DFT code and BoltzTraP2 26.3.1", "known_error": "Without spin–orbit coupling, masses in compounds of Tl, Pb, Bi, Po or At can be far off, and in our tests on two lead chalcogenides were about four times the measured ones or more."}, "notes": ["A carrier's mass is the harmonic mean over directions.", "The distance to the next band is the least at one k-point, among the states within 0.1 eV of the edge.", "Spin–orbit coupling on its heavy atoms can change the masses markedly.", "Coordinates of k are in the reciprocal axes of the conventional cell.", "The remaining notes are on the crystal's structure and ground state.", "Without spin–orbit coupling, the gap in r²SCAN+rVV10 of a compound of Pb, Bi or Po can be far wider than the real one, as it is in PbTe and Bi₂Te₃.", "With spin–orbit coupling a gap in r²SCAN+rVV10 is usually too narrow, so it needn't be nearer the real one than the gap without."], "values": {"electron_mass_mₑ": 0.35, "electron_masses_by_direction_mₑ": {"at 10° from c": 0.17, "along b": 0.7, "at 10° from the normal to the bc plane": 0.93}, "electron_density_of_states_mass_mₑ": 0.45, "effective_density_of_conduction_states_at_300_K_per_cm3": 7.5e+18, "conduction_bottom_at": "zone-boundary point k = (0.5, 0, −0.5)", "distance_to_the_next_conduction_band_eV": 0.13, "hole_mass_mₑ": 0.66, "hole_masses_by_direction_mₑ": {"at 9° from the normal to the ab plane": 0.39, "along b": 0.66, "at 9° from a": 2.3}, "hole_density_of_states_mass_mₑ": 1.3, "effective_density_of_valence_states_at_300_K_per_cm3": 3.6e+19, "valence_top_at": "near k = (0.48, 0.19, 0.01)", "distance_to_the_next_valence_band_eV": 0.15}, "structure": {"cell": {"a": 7.271, "b": 4.131, "c": 10.79, "beta": 108.06}, "sites": [["Bi", "2e", 0.2299, 0.25, 0.4986], ["As", "2e", 0.6315, 0.25, 0.14], ["Se", "2e", 0.0034, 0.25, 0.666], ["Se", "2e", 0.3005, 0.25, 0.0021], ["Se", "2e", 0.5091, 0.25, 0.3353]], "relaxed_in": "r²SCAN+rVV10", "starting_structure": "a calculated one from the Alexandria database"}, "ground_state": {"method": "r²SCAN+rVV10", "program": "dft", "energy_above_hull_meV_per_atom": 133, "magnetic_order": "none"}, "run_times": {"this_property": ["r²SCAN+rVV10 single point with band energies, 6 runs (10 atoms, 80 k-points): from 9 s (bands at 52 k-points) to 19 s (bands at 320 k-points) on 16 vCPUs (AMD EPYC), summing to 91 s.", "r²SCAN+rVV10 single point with band energies (10 atoms, 80 k-points, bands at 1 k-point): 14 s on 4 vCPUs (AMD EPYC).", "BoltzTraP2, band interpolation and Boltzmann transport (10 atoms, 4 bands, 806 irreducible k-points): 26 s on 4 vCPUs (AMD EPYC).", "Together these used 27 vCPU-minutes."]}}